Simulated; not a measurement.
{"formula": "CaNb2O6", "space_group": "Pbam", "property": "refractive index and optical absorption", "method": {"name": "r²SCAN by independent particles, moved to HSE06's gap, without excitons, local fields, phonons or spin–orbit coupling", "program": "dft", "known_error": "In our tests on 54 crystals with direct gaps over 1.2 eV, it missed the refractive index measured below the gap by 3% on average, while Abbe numbers were about a quarter too high, and absorption near the edge was often only half the measured."}, "notes": ["The onsets share the error of HSE06's gap. In our tests on 35 oxides of early transition metals to which it gave over 4 eV, HSE06's gap was always wider than the measured one, mostly an edge of absorption, by 1.0 eV on average.", "The remaining notes are on the crystal's structure and ground state.", "In a wide-gap oxide of Ti, V, Nb, Ta, Mo or W, the gap in r²SCAN is typically 0 to 15% below the measured edge of absorption, by our tests."], "values": {"refractive_index_at_long_wavelengths": 2.13, "electronic_permittivity": 4.52, "refractive_index_at_589_nm": 2.19, "refractive_index_at_589_nm_by_polarisation": {"along a": 2.11, "along b": 2.2, "along c": 2.25}, "birefringence_at_long_wavelengths": 0.12, "birefringence_at_589_nm": 0.14, "abbe_number": 26, "onset_of_direct_absorption_at_1_per_μm_eV": 4.81, "onset_above_band_gap_eV": 0.65, "onset_of_direct_absorption_at_10_per_μm_eV": 5.0, "direct_absorption_at_589_nm_per_μm": 0, "efficiency_of_an_ideal_solar_cell_0.5_μm_thick_by_direct_absorption_percent": 0.0}, "measured": ["Measured on CaNb2O6 (fersmite, Pbcn): refractive index 2.08 (at 589 nm, middle principal value, natural mineral, about 6 wt% rare-earth oxides and 2 wt% TiO2).", "Measured on CaNb2O6 (fersmite, Pbcn): refractive index 2.07 (at 589 nm, least principal value, natural mineral, about 6 wt% rare-earth oxides and 2 wt% TiO2).", "Measured on CaNb2O6 (Pbcn): refractive index 2.19 (along c, immersion in S-Se melts).", "Measured on Ca(NbO3)2 (fersmite, Pbcn): refractive index 2.07 (single crystal, least principal value).", "Measured on Ca(NbO3)2 (fersmite, Pbcn): refractive index 2.1 (single crystal, middle principal value).", "Measured on CaNb2O6 (Pbcn): refractive index 2.07 (along a, alpha index)."], "structure": {"cell": {"a": 5.53, "b": 11.225, "c": 3.792}, "sites": [["Ca", "2a", 0, 0, 0], ["Nb", "4h", 0.0399, 0.3578, 0.5], ["O", "4g", 0.1126, 0.3764, 0], ["O", "4h", 0.1068, 0.7888, 0.5], ["O", "4h", 0.2322, 0.5375, 0.5]], "relaxed_in": "r²SCAN", "starting_structure": "a guess, made by putting other elements into another crystal's structure, and relaxing or resizing it with learned potentials"}, "ground_state": {"method": "r²SCAN", "program": "dft", "energy_above_hull_meV_per_atom": 61, "magnetic_order": "none"}, "notes_on_the_results": {"notes": ["Every transition is moved up by 0.99 eV, which makes the least direct gap 4.55 eV, as in HSE06. The band gap in HSE06 is 4.16 eV, and without phonons nothing is absorbed between the two.", "The transition across r²SCAN's least direct gap, at Γ, is weak: its Kane energy 2|p|²/m is 0.37 eV, as a mean over polarisations (0.00 along a, 0.00 along b and 1.1 along c). The first transition at that point whose mean Kane energy is 1 eV or more lies 0.43 eV higher.", "Some polarisation reaches 1 per μm at 4.62 eV, and at 5.08 eV all of them do, a spread of 0.46 eV. By axis, it is first reached at 4.84 eV along a, 5.08 eV along b and 4.62 eV along c.", "Up to 12 eV, the mean ε₂, smoothed by 0.1 eV, has peaks of 9.1 at 6.5 eV and 5.5 at 10.2 eV.", "The remaining notes are on the crystal's structure and ground state.", "The crystal lies 61 meV per atom above another structure of this formula, a measured one (COD 9000191) in space group Pbcn."]}, "run_times": {"this_property": ["HSE06 single point with band energies (18 atoms, 30 k-points, bands at 7 k-points): 23 s on 16 vCPUs (AMD EPYC).", "r²SCAN single point with independent-particle optics, 2 runs (18 atoms, 72 k-points): 21 s (1 k-point for the optics, 61 empty bands) and 4.0 min (82 empty bands, k·p interpolation between the k-points) on 4 vCPUs (AMD EPYC).", "Together these used 23 vCPU-minutes."]}}